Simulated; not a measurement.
{"formula": "LaNbO4", "space_group": "I4_1/a", "property": "point defect", "of": {"defect": "La on Nb's site"}, "method": {"name": "r²SCAN supercell at one k-point, searched from several starting structures in PBEsol, relaxed in VASP, given its energies by single points in our DFT code, corrected for its size, and set against HSE06's band edges", "program": "VASP 6.6.1 for the supercells' structures, with our DFT code for their energies, our DFT code for the band edges and the permittivity, and pydefect 0.10.1 for the correction", "known_error": "This sort of defect wasn't checked systematically, but donors' levels deeper than 0.1 eV were 0.4 eV from measured ones on average, and anion vacancies' 0.6 eV; formation energies were 0.5 eV off for Schottky and Frenkel pairs, nearly all in halides, and a like calculation of neutral oxygen vacancies was 0.8 eV off. All those tests but the oxygen vacancies' had VASP's energies for the supercells, and not our DFT code's. The cells weren't relaxed again in our DFT code, which would usually change the energies only slightly. A capture's relaxation and emission peak are more sensitive to that."}, "notes": ["Charges from +2 to −2 were calculated, in a supercell of 60 atoms whose images lie 10.3 Å apart. There, at one mean-value k-point, away from Γ, VASP relaxed 13 defect structures with PBEsol, and then, with r²SCAN, the best at each charge that the defect held. A relaxation stops, often at its first step in the second functional, once it is predicted to gain under 4 meV more in the first or 8 meV in the second, and that gain is counted. One that runs out of steps may have up to 50 meV left. The size correction (after Kumagai and Oba) uses a static permittivity of 13.6 to 18.4 by axis.", "Where La has a partly filled d or f shell, its levels are less sure, since r²SCAN misplaces such a shell.", "The remaining notes are on the crystal's structure and ground state.", "In a wide-gap oxide of Ti, V, Nb, Ta, Mo or W, the gap in r²SCAN is typically 0 to 15% below the measured edge of absorption, by our tests."], "caution": "Some of these results are doubtful; see the notes after them.", "structure": {"origin_choice": 2, "cell": {"a": 5.406, "c": 11.625}, "sites": [["La", "4a", 0, 0.25, 0.125], ["Nb", "4b", 0, 0.25, 0.625], ["O", "16f", 0.1609, 0.0067, 0.7109]], "relaxed_in": "r²SCAN", "starting_structure": "a calculated one from the Materials Project"}, "values": {"host_band_gap_eV": 5.78, "stable_charges": [0, -1, -2], "further_charges_may_be_stable": true, "transition_levels": [{"charges": "0/-1", "above_valence_band_eV": 1.32, "below_conduction_band_eV": 4.46}, {"charges": "-1/-2", "above_valence_band_eV": 1.35, "below_conduction_band_eV": 4.42}], "formation_energy_with_fermi_level_at_valence_band_top_eV": {"0": null, "-1": 4.64, "-2": 5.99}, "formation_energy_with_fermi_level_in_mid_gap_eV": 0.22, "growth_for_these_energies": {"favours_the_defect": "most", "chemical_potentials_from_elements_at_0_K_eV": {"La": -7.76, "Nb": -8.39}, "in_equilibrium_with": ["O₂ gas at 1000 K and 1 bar", "solid La₃NbO₇ from the Materials Project"]}, "opposite_growth": {"chemical_potentials_from_elements_at_0_K_eV": {"La": -4.78, "Nb": -0.99}, "in_equilibrium_with": ["solid NbO₂ from the Materials Project"], "adds_to_formation_energy_eV": 4.42}, "unpaired_electrons": {"0": null, "-1": 1, "-2": 0}, "capture_of_a_carrier": {"charge_before": -1, "captures": "electron", "zero_phonon_line_eV": 4.43, "relaxation_energy_eV": null, "mean_phonon_energy_meV": null, "huang_rhys_factor": null, "classical_barrier_to_nonradiative_capture_eV": null, "emission_peak_if_radiative_eV": null, "emission_width_at_300_K_eV": null}}, "ground_state": {"method": "r²SCAN", "program": "our DFT code", "energy_above_hull_meV_per_atom": 0, "magnetic_order": "none"}, "notes_on_the_results": {"notes": ["Aligned by the mean electrostatic potential, HSE06's valence-band top lies 0.69 eV below r²SCAN's, and its conduction-band bottom 0.45 eV above r²SCAN's, whose gap is 4.63 eV with the supercell's settings. Unless it is said below, a deep level stays put while those edges move, so its depth changes by that edge's shift.", "The formation energies and levels are from single points in our DFT code with r²SCAN, at the same k-point, on the structures that VASP relaxed: the perfect cell's and the defect's at charges of +1, 0, −1 and −2. The elements' energies are our DFT code's too, as the chemical potentials are. The structures, the spins, the orbitals that decide which states count and the relaxation that follows a capture are VASP's. So are r²SCAN's own gap and band edges above, and the energy by which the perfect crystal traps a carrier, which therefore compares only roughly with the energies here.", "At a charge of −2, it has 8 O at 2.31 to 2.74 Å, where Nb had 4 O at 1.87 Å. At a charge of −1, with one unpaired electron and 80% of the atoms' spin on two O, it has 8 O at 2.29 to 2.78 Å, where Nb had 6 O at 1.87 to 2.95 Å. At a charge of 0, it has 6 O at 2.23 to 2.56 Å, where Nb had 4 O at 1.87 Å, and one O atom has moved 1.6 Å off its site. At a charge of +1, with one unpaired electron and 78% of the atoms' spin on three O, it has 6 O at 2.20 to 2.55 Å, where Nb had 4 O at 1.87 Å, and lies 0.3 Å off the site, and one O atom has moved 1.6 Å off its site.", "At a charge of −1 the defect can capture an electron from the conduction-band bottom, which frees 4.43 eV. The energy that the atoms then give to phonons is too sensitive to the small forces that were left on the initial structure, so it isn't given, and nor is what follows from it. Any error in HSE06's gap passes into these energies. The electron is taken from its band's edge, though by this method it first traps itself in this crystal, by 0.74 eV, which would lower the zero-phonon line by as much.", "At a charge of +1, but for the move of the valence-band top to HSE06's, holes are bound hardly more deeply than in the perfect crystal, if at all, and may lie on the host. So that charge isn't counted. Whether a charge more positive than 0 is stable isn't known, since that turns on an energy that this method can't give.", "O₂ is taken as no richer than at 1000 K and 1 bar, and all else is at 0 K. With the Fermi level near enough to the conduction-band bottom its energy is below zero, so it would form until it had pushed the Fermi level back.", "The charge −1 is stable by only 0.02 eV, which is within this method's error, so it may not be stable at all. This La has no valence electron left to give once the defect's charge is −2, so at 0 the further holes are on the host's atoms, some of which may have formed a new bond. Only the nearest neighbours are listed, so longer bonds may be left out. In such a compound of Nb, HSE06's gap may be too wide as well as too narrow, and the levels' depths err with it. The edges' error also passes into the formation energies of charged states, and of those with a shallow or localised carrier.", "With two or more holes, this defect may have a lower structure than the search found, since two O atoms can then bond, and not every pair was tried. So the values that this is likeliest to change aren't given, and the others are for the structures that were found."]}, "run_times": {"this_property": ["Our DFT code, r²SCAN single point, 6 runs: from 7 s (12 atoms, 75 k-points) to 67 s (60 atoms, 1 k-point, spin-polarised, charged cell) on 4 vCPUs, summing to 4.2 min.", "Our DFT code, HSE06 single point with band energies (12 atoms, 32 k-points, bands at 4 k-points): 38 s on 16 vCPUs (AMD EPYC).", "Our DFT code, r²SCAN single point with band energies (12 atoms, 128 k-points, bands at 4 k-points): 9 s on 4 vCPUs (AMD EPYC).", "Our DFT code, r²SCAN DFPT Γ-point phonons, permittivity and Born charges with their ground state (12 atoms, 75 k-points, further k-points of its own for the field's response): 29 s on 16 vCPUs (AMD EPYC).", "pydefect, finite-size charge corrections, 15 runs: 2 to 3 s each on 4 vCPUs (AMD EPYC), summing to 37 s.", "Its runs, timed or not, include those on the perfect crystal, and any on an element, but not those behind its hull of competing phases."]}}